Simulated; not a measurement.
{"formula": "SrAgRhF6", "space_group": "P312", "property": "effective masses", "method": {"name": "r²SCAN without spin–orbit coupling or phonons, as the bare bands' conductivity masses, averaged over each edge's carriers at 300 K", "program": "The DFT code and BoltzTraP2 26.3.1"}, "notes": ["A carrier's mass is the harmonic mean over directions.", "The distance to the next band is the least at one k-point, among the states within 0.1 eV of the edge.", "Values are capped at 50 mₑ. A heavier mass is only rough, and the interpolation's noise can make it far too light.", "Coordinates of k are in the reciprocal axes of the conventional cell.", "The remaining notes are on the crystal's structure and ground state.", "r²SCAN puts Cu's and Ag's filled d levels too high, so such a compound's gap is typically 1 to 2 eV too narrow, and can close."], "caution": "Some of these results are doubtful; see the notes after them.", "structure": {"cell": {"a": 5.774, "c": 4.96}, "sites": [["Ag", "1a", 0, 0, 0], ["Sr", "1d", "1/3", "2/3", 0.5], ["Rh", "1e", "2/3", "1/3", 0], ["F", "6l", 0.3882, 0.0447, 0.7728]], "relaxed_in": "r²SCAN", "starting_structure": "a calculated one from the Alexandria database"}, "values": {"electron_mass_mₑ": 8.2, "electron_masses_by_direction_mₑ": {"in the ab plane": 8.6, "along c": 7.7}, "electron_density_of_states_mass_mₑ": 12, "effective_density_of_conduction_states_at_300_K_per_cm3": 1e+21, "conduction_bottom_at": "near k = (0.33, 0.33, 0.15)", "distance_to_the_next_conduction_band_eV": 0.06, "hole_mass_mₑ": 28, "hole_masses_by_direction_mₑ": {"in the ab plane": "over 50", "along c": 14}, "hole_density_of_states_mass_mₑ": 35, "effective_density_of_valence_states_at_300_K_per_cm3": 5.3e+21, "valence_top_at": "M", "distance_to_the_next_valence_band_eV": 0.0}, "ground_state": {"method": "r²SCAN", "program": "dft", "energy_above_hull_meV_per_atom": 49, "magnetic_order": "none"}, "notes_on_the_results": {"notes": ["Holes, whose edge lies at M: 53 mₑ in the ab plane and 14.5 along c, with a harmonic mean of 28.1. Their density-of-states mass, with all bands and valleys, is 35.3 mₑ. At the edge's own wavevector, the next band lies 0.09 eV lower. Among the states within 0.1 eV of the edge, that vertical distance falls to zero.", "HSE06 puts the valence top near k = (0.63, −0.32, 0.07), so the holes' masses may differ from these.", "The gap of these bands, 2.50 eV, is well under HSE06's with spin–orbit coupling, 4.22, but HSE06 can overstate the gaps of such compounds, so either may be the nearer."], "on_the_method": {"known_error": "We have no test on bands as narrow as its electrons' and holes', whose masses depend strongly on the functional, and whose real carriers often hop as small polarons."}}, "run_times": {"this_property": ["r²SCAN single point with band energies, 2 runs (9 atoms, 80 k-points): 7 s (bands at 1 k-point) and 12 s (bands at 56 k-points) on 4 vCPUs (AMD EPYC).", "r²SCAN single point with band energies, 3 runs (9 atoms, 80 k-points): from 10 s (bands at 192 k-points) to 20 s (bands at 320 k-points) on 16 vCPUs (AMD EPYC), summing to 46 s.", "BoltzTraP2, band interpolation and Boltzmann transport (9 atoms, 7 bands, 208 irreducible k-points): 9 s on 4 vCPUs (Intel Xeon).", "Together these used 14 vCPU-minutes."]}}